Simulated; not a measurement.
{"formula": "CaPd3Bi", "space_group": "Imma", "property": "orbital make-up of the electronic states", "method": {"name": "r²SCAN, with Löwdin's projections of the states", "program": "our DFT code", "known_error": "In our tests on 61 crystals, our DFT code and VASP agreed within 0.05 eV on a centre and 1 point on a share nine times in ten, but another choice of orbitals often changes a share by 10 to 60% of itself, and typically moves a centre by 0.1 eV, or by 0.3 for an early metal's d and 0.7 for a metal's p."}, "notes": ["Our DFT code projects the states on free atoms' orbitals, made orthogonal by Löwdin's method, and our own script averages over energy, so counts and shares are approximate.", "A shell's centre is the mean energy of the middle 80% of its filled states, over all its element's atoms, and its marks are the means around their 10% and 90% points. Its count includes its share of the bonds, so a formally empty shell has one too.", "Energies are from the Fermi level, and states are counted down to −12 eV, or −17 for Bi 6s and Bi 6p. A shell may have gaps between its marks, so its centre is a mean and needn't be a level. Weight in a distant band can pull a mark far out, and the centre too.", "Densities of states are of both spins, and are converged to about 5%, except beside narrow peaks and in dips. Those at the Fermi level are averaged over about 0.1 eV, so beside a steep edge they take in its tail.", "The rest of the states lies in shells that aren't named, such as most elements' outer s, or in no orbital, as between the atoms. Most metals' empty p shells aren't projected on, so their neighbours' counts and shares take in part of that weight.", "The empty d shell of Ca is projected on for the shares, and not for the counts.", "The d shell of Ca is wide enough to take in part of the neighbours' states, so its weight at the Fermi level can be too high.", "These states are calculated without spin–orbit coupling, which would split Bi 6p."], "structure": {"cell": {"a": 5.56, "b": 7.903, "c": 9.325}, "sites": [["Ca", "4e", 0, 0.25, 0.4936], ["Pd", "4e", 0, 0.25, 0.8007], ["Pd", "8g", 0.25, 0.0642, 0.25], ["Bi", "4a", 0, 0, 0]], "relaxed_in": "r²SCAN", "starting_structure": "a calculated one from the Alexandria database"}, "values": {"filled_shells": {"Pd 4d": {"electrons_per_atom": 9.5, "centre_eV": -2.7, "lower_mark_eV": -4.2, "upper_mark_eV": -1.2}, "Bi 6s": {"electrons_per_atom": 1.7, "centre_eV": -11.58, "lower_mark_eV": -12.1, "upper_mark_eV": -5.8}, "Bi 6p": {"electrons_per_atom": 3.6, "centre_eV": -3.44, "lower_mark_eV": -5.3, "upper_mark_eV": -0.6}}, "states_at_the_fermi_level_per_eV_per_atom": 0.33, "mean_states_per_eV_per_atom_in_ranges_from_the_fermi_level": {"−1.5 to 0 eV": 0.75, "−0.3 to 0 eV": 0.41, "0 to 0.3 eV": 0.35, "0 to 1.5 eV": 0.39}, "shares_at_the_fermi_level_percent": {"Pd 4d": 42, "Bi 6p": 22, "Ca 3d": 8, "Bi 6s": 3, "the rest": 24}, "states_at_the_fermi_level_per_eV_per_atom_of_its_element": {"Ca 3d": 0.14, "Pd 4d": 0.23, "Bi 6s": 0.056, "Bi 6p": 0.37}}, "ground_state": {"method": "r²SCAN", "program": "our DFT code", "energy_above_hull_meV_per_atom": 75, "magnetic_order": "none"}, "notes_on_the_results": {"notes": ["Within 1.5 eV of the Fermi level the density of states, per eV and atom and averaged over about 0.1 eV, is highest (1.21) at −1.30 eV. Within 1.5 eV of the Fermi level it is lowest (0.28) at +1.05 eV."]}, "run_times": {"this_property": ["Our DFT code, r²SCAN single point with density of states, 2 runs (10 atoms, 8×8×8 k-mesh, 14×14×14 k-mesh for the density of states): 54 to 80 s each on 16 vCPUs (Intel Xeon).", "Of these, the runs added for the analysis of the shells (methods run: r²SCAN) used 21 vCPU-minutes.", "Of these, the runs added for the analysis of the Fermi level (methods run: r²SCAN) used 14 vCPU-minutes.", "A calculation may also rest on runs that weren't added for it."]}}